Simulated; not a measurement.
{"film": "amorphous In–Ga–Sn oxide (In:Ga:Sn = 1:1:1)", "defect": "an oxygen vacancy", "series": "Oxygen vacancies in amorphous In–Ga–Sn oxide (In:Ga:Sn = 1:1:1), from site to site", "method": "Plane-wave PAW DFT in our DFT code, at the one k-point (¼, ¼, ¼) and at the film's own fixed lattice. r²SCAN found the structures, with the middle of a smooth cutoff at 330 eV in the searches and then at 540 eV. HSE06, DD-PBE0 and HISS are single points at those structures, at 510 eV. DD-PBE0 has 1/ε∞ = 0.269 of exact exchange, by the film's calculated ε∞, and HISS is a double range-separated hybrid. An even number of electrons was relaxed without spin, and then tested for a lower magnetic state in r²SCAN, but in the hybrids only at saddles with a narrow gap. \"HSE06, relaxed\" is no single point, but has each structure converged again in HSE06. At each charge DFT relaxed starting structures about the site, and for a full shell that stayed there a learned potential proposed more. The lowest form at the site was taken, which needn't be the lowest in the cell. Where hops were searched, it then settled, step by step, into any lower minimum that it reaches with its electrons kept, either over less than 0.2 eV or, if that minimum is no hop away, by a way no higher than its lowest hop. Values are for the settled form unless they say otherwise. A vacancy lies at that O site of the perfect film which is left over when all O are matched to those by the least movement, so it can move while trapped electrons stay on some of the same metals. An ionised one often settles at another site, and its main level then includes that move. Annealing, which wasn't done, would let an ionised one find lower sites and the glass close up further about it, and so raise its levels. Where no other start held two electrons, some moved metals or an O by 1 to 3 Å to make room for them, and how fast such a form arises is unknown. A formation energy has the Fermi level at the conduction edge, counts O from ½O₂ and H from ½H₂ at rest, and has Kumagai and Oba's correction for a charge's images. A level (q/q′) is the Fermi level at which those charges tie. Levels are counted from the same method's conduction edge in the perfect cell, with its atoms at rest, so a negative one is in the gap and a positive one in the band. That edge is at Γ, from a 2×2×2 mesh. Electrons that spread over more than a quarter of the atoms are the band's, and give no value. Atoms' shares and charges, lengths and harmonic wavenumbers are r²SCAN's. A free energy adds the ideal gas and three modes for each atom that comes or goes, and no other change in the film's vibrations or edges. To see whether the glass itself had relaxed, each full shell's form was undone, with any missing O put back in the best of up to 25 holes. A form one hop away wasn't, and may include such a gain. It's the end of one of the lowest few hops, and others may end lower. A metal counts as bonded to O and to H within 2.65 and 2.45 Å for In, 2.35 and 2.2 Å for Ga and 2.6 and 2.35 Å for Sn. A bond to O is broken or made if it passes that by 0.15 Å on both sides. Coordinates are in Å from the O, the vacant site, the H or the middle of two H.", "film's_making": "The film is modelled by 6 cubic and periodic cells of 152 atoms, with no surface and no hydrogen of their own. They're fully oxidised (In at +3, Ga at +3, Sn at +4), so no cation dopes them, and they have no carriers. A learned potential cooled each from a melt, at 30 K/ps from 1,900 to 700 K, at no pressure. Its cations began mixed at random, and cells so small can't show whether they would separate. r²SCAN relaxed the cells to zero pressure, though a cube keeps a shear stress, mostly of 1 to 2 GPa, and aged them: it put a vacancy (neutral, and +2) or a proton at each O, or a hydride beside each metal atom, relaxed, undid that and relaxed again, and kept forms that were over 0.04 eV lower with no O–O or metal–metal bond. A wider search can still find lower ones. A sputtered or ALD film isn't made so, and its structure may differ.", "known_errors": "A random sample of defects was repeated, across some tens of amorphous oxides of In or Sn with various other cations. At the same structures, 34 r²SCAN levels differed in VASP by 0.03 eV, and 70 formation energies by 0.05 (root mean squares; 2 and 4% of the gap). From each method's conduction edge, 136 levels lay on average 0.53 eV higher in r²SCAN than in the RPA with G₀W₀'s edge, and 0.38 higher in HSE06 (20 and 14% of G₀W₀'s gap). DD-PBE0's and HISS's differed from the RPA's by 2 and 4% of it (root mean squares), though their gaps are 19 and 23% wider. None of those was a one-electron level, or that of a hydroxyl's own search. The following tests are of the same methods in amorphous In–Ga–Zn oxides, and not in this film. At 34 sites r²SCAN's search was repeated with twice the effort and another seed. Of their 60 forms, 49 kept their energy within 0.05 eV. Seven came out lower, by up to 0.4 eV (about 30% of r²SCAN's gap), and four higher, by up to 0.75. Forms in five compositions were relaxed again in cells eight times as large, in r²SCAN at the lower cutoff and with no new search. Some bare vacancies then gave their electrons to the band, and fell by 0.4 to 1.5 eV (30% of r²SCAN's gap or more), so the small cell can hold forms that a film wouldn't. They were all three neutral ones whose filled level lay within 0.3 eV of the conduction edge, three of 13 from there to 0.7, and seven of nine at +1 within 0.6, but none of 13 deeper forms. With electrons kept at the defect, 39 levels moved by 0.05 eV (root mean square; 4% of that gap), and 81 formation energies by 0.06, but 20 others, in which more than five atoms move over 0.5 Å, by 0.18 (15%). Where the ionised vacancy barely stays at its site, how far it settles depends on the search. ", "lab_check": "Nothing that this method gives for defects in this film has been checked against measurements. Against six measured amorphous oxides with Sn or Mg, HSE06's gaps were on average 31% too narrow, and HISS's and DD-PBE0's 12 and 15% off (root mean squares). What follows is of the same method in oxides of In, Ga and Zn alone. We found no measured thermodynamic level or formation energy of this defect in an amorphous film, so those and their trends with composition are unchecked. In crystalline ZnO, each method makes the vacancy deep, with no stable +1 charge, as is observed. Its filled level's depth there was 32% (1.0 eV) less than its absorption peak's energy in HSE06, which misses our bar of 0.8 eV, and 9 to 11% less in DD-PBE0 and HISS. With no bar set, 53 neutral vacancies' filled levels in amorphous InGaZnO₄ were compared with the mean optical depths of states in two sorts of transistor, which were put down to vacancies only by comparison with DFT. On average HSE06's were 17 and 31% too shallow, DD-PBE0's 36 and 13% too deep, and HISS's within 15%. HSE06's gap of amorphous InGaZnO₄ is 21% under measured ones, and DD-PBE0's and HISS's are 8 to 9% over.", "cell": {"atoms": "In19 Ga19 Sn19 O95", "side_Å": 12.5, "film's_density_g/cm³": 6.24}, "site": "cell 6, site 113 (Ga2Sn), an O that was chosen at random, apart from its cell's others, but its defect then led to a lower form of the cell, in which it needn't be a typical one", "that_O_in_the_perfect_film": {"its_metals_(and_how_many_O_each_has)": "Ga at 1.90 Å (4 O), Ga at 1.92 Å (4 O), Sn at 2.10 Å (5 O)", "Bader_charge_e": -1.32, "electron's_potential_energy_over_the_mean_at_O_eV": -0.7, "atoms_within_3.5_Å_xyz": "O 0.00 0.00 0.00; Ga 1.32 1.10 0.81; Ga -0.92 -1.17 1.22; Sn -0.94 0.71 -1.73; O -1.82 1.94 -0.46; O -1.11 -1.23 -2.26; O 0.33 2.57 1.21; O 0.41 -1.81 2.21; O -2.35 -0.10 1.73; O 2.86 0.71 -0.07; In -1.50 1.86 1.85; O -1.73 -2.55 0.34; O 1.86 0.88 2.57; O 1.94 -0.53 -2.78; O 0.25 1.63 -3.07"}, "cell's_gap_eV": {"r²SCAN": 1.48, "HSE06": 2.51, "DD-PBE0": 3.4, "HISS": 3.5, "HSE06, relaxed": 2.58}, "calculated_static_permittivity_in_the_correction": 13.7, "charges": [{"charge": "+2", "starting_structures": "29, of which 4 went to another place or bonding", "has_settled_at_another_O_site": {"its_metals_(and_how_many_O_each_has)": "Sn at 2.06 Å (6 O), In at 2.17 Å (6 O), In at 2.38 Å (6 O), In at 2.39 Å (6 O)", "Bader_charge_e": -1.29, "electron's_potential_energy_over_the_mean_at_O_eV": 0.62}, "from_the_chosen_site_Å": 5.89, "film's_change": {"furthest_move": "O by 3.99 Å", "move_over_0.5_Å": "3 O", "bonds_broken": "4 In–O and 2 Sn–O", "bonds_made": "1 In–O, 2 Ga–O and 2 Sn–O"}, "atoms_within_3.5_Å_xyz": "O 1.51 -1.01 -1.14; In -0.04 -0.01 -2.33; O -2.27 0.53 -0.48; Sn -1.51 1.42 1.19; O 1.65 0.53 1.70; O -1.10 -0.18 2.28; O 1.19 1.65 -1.57; In 2.55 0.56 -0.24; In -0.49 -2.65 -0.31; O 0.94 -2.37 1.24; O -1.21 -1.69 -1.99; Sn 0.82 -1.04 2.74; O -1.14 2.87 -0.20; O -2.50 -2.12 0.57", "formation_energy_eV": {"r²SCAN": 1.87, "HSE06": 1.92, "DD-PBE0": 2.71, "HISS": 2.89, "HSE06, relaxed": 1.99}, "of_which_the_images'_correction_in_r²SCAN_eV": 0.38, "formation_energy_at_the_chosen_site,_before_it_settles_eV": {"r²SCAN": 2.99, "HSE06": 3.32, "DD-PBE0": 4.14, "HISS": 4.62, "HSE06, relaxed": 3.41}}, {"charge": "+1", "starting_structures": "6, of which 1 gave electrons to the conduction band", "trapped_electrons": {"of_the_highest_filled_level": "Sn with 4 O has 33% (and gains 0.51 e)"}, "film's_change": {"furthest_move": "Ga by 0.98 Å", "move_over_0.5_Å": "2 Ga and 1 O", "bonds_broken": "1 Ga–O", "bonds_made": "2 Ga–O"}, "trapped_electrons'_Kohn–Sham_level_eV": {"r²SCAN": -0.36, "HSE06": -0.82, "DD-PBE0": -1.61, "HISS": -1.35, "HSE06, relaxed": -0.89}, "formation_energy_eV": {"r²SCAN": 3.59, "HSE06": 3.65, "DD-PBE0": 4.08, "HISS": 4.46, "HSE06, relaxed": 3.7}, "of_which_the_images'_correction_in_r²SCAN_eV": 0.09}, {"charge": "0", "starting_structures": "38", "trapped_electrons": {"of_the_highest_filled_level": "Sn with 3 O has 26% (and gains 0.87 e), Ga with 4 O has 10% (and gains 0.25 e)", "closest_of_those_metals": "Sn–Ga at 2.79 Å, against 3.43 in the perfect film"}, "film's_change": {"furthest_move": "O by 0.97 Å", "move_over_0.5_Å": "1 O, 1 Ga and 1 Sn", "bonds_broken": "1 Ga–O and 1 Sn–O", "bonds_made": "1 In–O and 2 Ga–O"}, "atoms_within_3.5_Å_xyz": "Sn -0.31 0.72 -1.44; Ga 1.22 0.80 0.89; O 0.39 -0.91 1.92; O -1.73 1.86 -0.45; O -1.05 -1.11 -2.12; O 0.37 2.37 1.34; Ga -1.34 -1.48 1.98; O 2.82 0.66 -0.06; In -1.55 1.81 1.83; O -2.50 -0.07 1.70; O -1.66 -2.62 0.56; Sn -0.94 -2.96 -1.36; O 1.93 -0.54 -2.77; O 2.22 0.91 2.55", "trapped_electrons'_Kohn–Sham_level_eV": {"r²SCAN": -1.05, "HSE06": -1.68, "DD-PBE0": -2.5, "HISS": -2.3, "HSE06, relaxed": -1.75}, "formation_energy_eV": {"r²SCAN": 3.44, "HSE06": 3.27, "DD-PBE0": 3.32, "HISS": 3.74, "HSE06, relaxed": 3.28}}], "level_(+2/0)_from_the_conduction_edge_eV": {"r²SCAN": 0.79, "HSE06": 0.68, "DD-PBE0": 0.31, "HISS": 0.42, "HSE06, relaxed": 0.64}, "stable_charge_at_the_conduction_edge,_before_any_hop": {"r²SCAN": "+2", "HSE06": "+2", "DD-PBE0": "+2", "HISS": "+2", "HSE06, relaxed": "+2"}, "those_methods_agree_on_it": true, "levels_with_every_charge_at_the_chosen_site_eV": {"(+2/0)": {"r²SCAN": 0.22, "HSE06": -0.02, "DD-PBE0": -0.41, "HISS": -0.44, "HSE06, relaxed": -0.07}, "(+2/+1)": {"r²SCAN": 0.59, "HSE06": 0.34, "DD-PBE0": -0.06, "HISS": -0.16, "HSE06, relaxed": 0.29}, "(+1/0)": {"r²SCAN": -0.15, "HSE06": -0.38, "DD-PBE0": -0.76, "HISS": -0.72, "HSE06, relaxed": -0.43}}, "correlation_energy_U_there,_the_second_electron's_level_less_the_first's_eV": {"r²SCAN": -0.74, "HSE06": -0.72, "DD-PBE0": -0.7, "HISS": -0.57, "HSE06, relaxed": -0.72}, "notes": ["Adding this defect and undoing it lowered the cell by 1.06 eV in r²SCAN, so the search began again from the lower cell, in which the chosen O may have moved, and all values are counted from that.", "At charge +1, in r²SCAN, the highest filled level lies over the conduction edge or within 0.6 eV of it, so in a larger cell the band may take its electrons."], "note_on_the_runs": "A run of rough relaxations has up to four, with the time of all and the steps of the longest.", "run_times": ["rough r²SCAN relaxations of a search, in our DFT code, 130 runs (151 to 152 atoms): 46 to 2,065 s each on 4 vCPUs (AMD EPYC, AMD EPYC 9755, Intel Xeon).", "relaxations with a learned potential, and not DFT, 8 runs (151 atoms): 4 to 12 s each on one shared H100.", "r²SCAN relaxation and single point, in our DFT code, 8 runs (151 to 152 atoms): 137 to 646 s each on 8 vCPUs (AMD EPYC, AMD EPYC 9755, Intel Xeon).", "single points in HSE06, DD-PBE0, HISS, with the search for lower states, in our DFT code, 5 runs (151 to 152 atoms): 42 to 120 s each on one H100.", "HSE06 relaxation and single point, in our DFT code, 5 runs (151 to 152 atoms): 22 to 62 s each on one H100.", "the molecule O₂ in each method, in our DFT code (2 atoms): 188 s on 8 vCPUs (Intel Xeon).", "r²SCAN force constants by finite differences, in our DFT code (152 atoms): 143 s on 8 vCPUs (AMD EPYC).", "single points in r²SCAN, HSE06, DD-PBE0, HISS, with the search for lower states, in our DFT code (152 atoms): 110 s on one H100.", "single points in HSE06, with the search for lower states, in our DFT code (152 atoms): 36 s on one H100."]}